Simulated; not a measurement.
{"series": "Single H atoms in oxygen vacancies in amorphous In–W–Zn oxide (In:W:Zn = 3:1:2)", "what_changes": "the site, named by the metals about the O that was taken out", "about": "These values are gathered from the members' own records, and the series may have further members that aren't given here. A pair of members is compared in the methods that have both. The methods disagree on it if two put it in opposite orders, each by more than any stated margin, and it's otherwise too close to tell if one is within that margin. Signs are counted likewise. A percentage is null where the mean size is within the margin. Agreement between methods doesn't show that they're right.", "quantities": [{"quantity": "the level (+1/−1) from the conduction edge, in eV", "methods_and_checks": ["Plane-wave PAW DFT, in periodic amorphous cells of 52 to 72 metal atoms that a learned potential quenched and r²SCAN relaxed. r²SCAN found the structures, and the hybrids are single points there. DD-PBE0 has 1/ε∞ of exact exchange, and HISS is a double range-separated hybrid. \"HSE06, relaxed\" is no single point, but has each structure converged again in HSE06. At each charge DFT relaxed starting structures about the site, and for a full shell that stayed there a learned potential proposed more. The lowest form at the site was taken, which needn't be the lowest in the cell. Where hops were searched, it then settled, step by step, into any lower minimum that it reaches with its electrons kept, either over less than 0.2 eV or, if that minimum is no hop away, by a way no higher than its lowest hop. Values are for the settled form unless they say otherwise. No search was made for single electrons on one or two W ions, which r²SCAN may not hold. Only forms with the H on metal were searched, and a hydroxyl beside trapped electrons may lie lower, as one did by 1.1 eV in r²SCAN in a cell of amorphous SnO₂. Further electrons count as the defect's if a metal within 4.2 Å of the H has a good share of them, so their trap may be a new bond beside it. Some starts at −1 moved metals, an O or the H by 1 to 3 Å to make room for one, and how fast such a form arises is unknown. The learned potential followed up only the first round of those starts, and only where that gave a new or lower form. A formation energy has the Fermi level at the conduction edge, counts O from ½O₂ and H from ½H₂ at rest, and has Kumagai and Oba's correction for a charge's images. A level (q/q′) is the Fermi level at which those charges tie. Levels are counted from the same method's conduction edge in the perfect cell, with its atoms at rest, so a negative one is in the gap and a positive one in the band. A site that has no such form, as one that traps nothing, has no value. A random sample of defects was repeated, across some tens of amorphous oxides of In or Sn with various other cations. From each method's conduction edge, 136 levels lay on average 0.53 eV higher in r²SCAN than in the RPA with G₀W₀'s edge, and 0.38 higher in HSE06 (20 and 14% of G₀W₀'s gap). DD-PBE0's and HISS's differed from the RPA's by 2 and 4% of it (root mean squares), though their gaps are 19 and 23% wider. None of those was a one-electron level, or that of a hydroxyl's own search. Shallow forms may ionise in a larger cell. Nothing that this method gives for defects in this film has been checked against measurements. Against six measured amorphous oxides with Sn or Mg, HSE06's gaps were on average 31% too narrow, and HISS's and DD-PBE0's 12 and 15% off (root mean squares). What follows is of the same method in oxides of In, Ga and Zn alone. We found no measured thermodynamic level or formation energy of this defect in an amorphous film, so those and their trends with composition are unchecked. In crystalline ZnO, r²SCAN makes H on an O site a shallow donor, as is observed. Five of hydrogen's harmonic wavenumbers in crystalline ZnO and In₂O₃ were 5.3% from measured ones in r²SCAN (root mean square, with the stretches' anharmonicity taken out), which just misses our bar of 5%. This defect's two were 8% low and 5% high. HSE06's gap of amorphous InGaZnO₄ is 21% under measured ones, and DD-PBE0's and HISS's are 8 to 9% over."], "members": [{"member": "cell 1, site 108 (In2Zn2)", "r²SCAN": 0.33, "HSE06": 0.15, "DD-PBE0": -0.19, "HISS": -0.17, "HSE06, relaxed": 0.11}, {"member": "cell 1, site 86 (In3)", "r²SCAN": 0.05, "HSE06": -0.18, "DD-PBE0": -0.52, "HISS": -0.48, "HSE06, relaxed": -0.19}, {"member": "cell 2, site 113 (In3Zn)", "r²SCAN": 0.49, "HSE06": 0.28, "DD-PBE0": -0.06, "HISS": 0.02, "HSE06, relaxed": 0.24}, {"member": "cell 2, site 154 (In3)", "r²SCAN": 0.41, "HSE06": 0.18, "DD-PBE0": -0.16, "HISS": -0.13, "HSE06, relaxed": 0.15}, {"member": "cell 3, site 70 (In2W)", "r²SCAN": 0.52, "HSE06": 0.3, "DD-PBE0": -0.04, "HISS": 0.01, "HSE06, relaxed": 0.27}, {"member": "cell 3, site 93 (In2Zn)", "r²SCAN": 0.22, "HSE06": 0.06, "DD-PBE0": -0.27, "HISS": -0.12, "HSE06, relaxed": 0.01}, {"member": "cell 4, site 132 (In3Zn)", "r²SCAN": 0.29, "HSE06": 0.08, "DD-PBE0": -0.25, "HISS": -0.15, "HSE06, relaxed": 0.05}, {"member": "cell 4, site 76 (In2Zn2)", "r²SCAN": 0.27, "HSE06": 0.04, "DD-PBE0": -0.3, "HISS": -0.22, "HSE06, relaxed": 0.02}, {"member": "cell 5, site 111 (In2W)", "r²SCAN": 0.2, "HSE06": 0.0, "DD-PBE0": -0.34, "HISS": -0.32, "HSE06, relaxed": -0.02}, {"member": "cell 5, site 118 (InZn3)", "r²SCAN": 0.02, "HSE06": -0.21, "DD-PBE0": -0.55, "HISS": -0.52, "HSE06, relaxed": -0.22}, {"member": "cell 6, site 151 (In2WZn)", "r²SCAN": 0.19, "HSE06": -0.01, "DD-PBE0": -0.35, "HISS": -0.32, "HSE06, relaxed": -0.05}, {"member": "cell 6, site 67 (In2Zn)", "r²SCAN": -0.08, "HSE06": -0.28, "DD-PBE0": -0.62, "HISS": -0.53, "HSE06, relaxed": -0.29}], "agreement": {"margin": 0.05, "all methods": {"on_each_member's_sign": {"agree": 1, "disagree": 8, "too_close_to_tell": 3}, "on_each_pair's_order": {"agree": 48, "disagree": 0, "too_close_to_tell": 18}}, "HSE06 against r²SCAN": {"on_each_member's_sign": {"agree": 7, "disagree": 0, "too_close_to_tell": 5}, "on_each_pair's_order": {"agree": 54, "disagree": 0, "too_close_to_tell": 12}, "mean_difference": -0.208, "mean_absolute_difference_as_percent_of_the_mean_size": 81.4, "mean_absolute_difference_in_changes_between_members_as_percent_of_their_mean_size": 11.4}, "DD-PBE0 against r²SCAN": {"on_each_member's_sign": {"agree": 1, "disagree": 8, "too_close_to_tell": 3}, "on_each_pair's_order": {"agree": 54, "disagree": 0, "too_close_to_tell": 12}, "mean_difference": -0.547, "mean_absolute_difference_as_percent_of_the_mean_size": 213.7, "mean_absolute_difference_in_changes_between_members_as_percent_of_their_mean_size": 12.2}, "HISS against r²SCAN": {"on_each_member's_sign": {"agree": 1, "disagree": 7, "too_close_to_tell": 4}, "on_each_pair's_order": {"agree": 50, "disagree": 0, "too_close_to_tell": 16}, "mean_difference": -0.487, "mean_absolute_difference_as_percent_of_the_mean_size": 190.2, "mean_absolute_difference_in_changes_between_members_as_percent_of_their_mean_size": 27.7}, "HSE06, relaxed against r²SCAN": {"on_each_member's_sign": {"agree": 5, "disagree": 0, "too_close_to_tell": 7}, "on_each_pair's_order": {"agree": 55, "disagree": 0, "too_close_to_tell": 11}, "mean_difference": -0.236, "mean_absolute_difference_as_percent_of_the_mean_size": 92.2, "mean_absolute_difference_in_changes_between_members_as_percent_of_their_mean_size": 8.8}}}, {"quantity": "the level (+1/−1) from the conduction edge once each charge has made the most downhill of its lowest few hops, if any, in eV", "methods_and_checks": ["Plane-wave PAW DFT, in periodic amorphous cells of 52 to 72 metal atoms that a learned potential quenched and r²SCAN relaxed. r²SCAN found the structures, and the hybrids are single points there. DD-PBE0 has 1/ε∞ of exact exchange, and HISS is a double range-separated hybrid. \"HSE06, relaxed\" is no single point, but has each structure converged again in HSE06. At each charge DFT relaxed starting structures about the site, and for a full shell that stayed there a learned potential proposed more. The lowest form at the site was taken, which needn't be the lowest in the cell. Where hops were searched, it then settled, step by step, into any lower minimum that it reaches with its electrons kept, either over less than 0.2 eV or, if that minimum is no hop away, by a way no higher than its lowest hop. Values are for the settled form unless they say otherwise. No search was made for single electrons on one or two W ions, which r²SCAN may not hold. Only forms with the H on metal were searched, and a hydroxyl beside trapped electrons may lie lower, as one did by 1.1 eV in r²SCAN in a cell of amorphous SnO₂. Further electrons count as the defect's if a metal within 4.2 Å of the H has a good share of them, so their trap may be a new bond beside it. Some starts at −1 moved metals, an O or the H by 1 to 3 Å to make room for one, and how fast such a form arises is unknown. The learned potential followed up only the first round of those starts, and only where that gave a new or lower form. A formation energy has the Fermi level at the conduction edge, counts O from ½O₂ and H from ½H₂ at rest, and has Kumagai and Oba's correction for a charge's images. A level (q/q′) is the Fermi level at which those charges tie. Levels are counted from the same method's conduction edge in the perfect cell, with its atoms at rest, so a negative one is in the gap and a positive one in the band. A site that has no such form, as one that traps nothing, has no value. A random sample of defects was repeated, across some tens of amorphous oxides of In or Sn with various other cations. From each method's conduction edge, 136 levels lay on average 0.53 eV higher in r²SCAN than in the RPA with G₀W₀'s edge, and 0.38 higher in HSE06 (20 and 14% of G₀W₀'s gap). DD-PBE0's and HISS's differed from the RPA's by 2 and 4% of it (root mean squares), though their gaps are 19 and 23% wider. None of those was a one-electron level, or that of a hydroxyl's own search. Shallow forms may ionise in a larger cell. Nothing that this method gives for defects in this film has been checked against measurements. Against six measured amorphous oxides with Sn or Mg, HSE06's gaps were on average 31% too narrow, and HISS's and DD-PBE0's 12 and 15% off (root mean squares). What follows is of the same method in oxides of In, Ga and Zn alone. We found no measured thermodynamic level or formation energy of this defect in an amorphous film, so those and their trends with composition are unchecked. In crystalline ZnO, r²SCAN makes H on an O site a shallow donor, as is observed. Five of hydrogen's harmonic wavenumbers in crystalline ZnO and In₂O₃ were 5.3% from measured ones in r²SCAN (root mean square, with the stretches' anharmonicity taken out), which just misses our bar of 5%. This defect's two were 8% low and 5% high. HSE06's gap of amorphous InGaZnO₄ is 21% under measured ones, and DD-PBE0's and HISS's are 8 to 9% over."], "members": [{"member": "cell 1, site 108 (In2Zn2)", "r²SCAN": 0.33, "HSE06": 0.15, "DD-PBE0": -0.19, "HISS": -0.17, "HSE06, relaxed": 0.11}, {"member": "cell 1, site 86 (In3)", "r²SCAN": 0.55, "HSE06": 0.41, "DD-PBE0": 0.06, "HISS": 0.09, "HSE06, relaxed": 0.39}, {"member": "cell 2, site 113 (In3Zn)", "r²SCAN": 0.49, "HSE06": 0.28, "DD-PBE0": -0.06, "HISS": 0.02, "HSE06, relaxed": 0.24}, {"member": "cell 2, site 154 (In3)", "r²SCAN": 0.41, "HSE06": 0.18, "DD-PBE0": -0.16, "HISS": -0.13, "HSE06, relaxed": 0.15}, {"member": "cell 3, site 70 (In2W)", "r²SCAN": 0.52, "HSE06": 0.3, "DD-PBE0": -0.04, "HISS": 0.01, "HSE06, relaxed": 0.27}, {"member": "cell 3, site 93 (In2Zn)", "r²SCAN": 0.51, "HSE06": 0.41, "DD-PBE0": 0.08, "HISS": 0.21, "HSE06, relaxed": 0.36}, {"member": "cell 4, site 132 (In3Zn)", "r²SCAN": 0.57, "HSE06": 0.42, "DD-PBE0": 0.08, "HISS": 0.12, "HSE06, relaxed": 0.39}, {"member": "cell 4, site 76 (In2Zn2)", "r²SCAN": 0.41, "HSE06": 0.19, "DD-PBE0": -0.15, "HISS": -0.12, "HSE06, relaxed": 0.18}, {"member": "cell 5, site 111 (In2W)", "r²SCAN": 0.41, "HSE06": 0.28, "DD-PBE0": -0.06, "HISS": -0.02, "HSE06, relaxed": 0.25}, {"member": "cell 5, site 118 (InZn3)", "r²SCAN": 0.17, "HSE06": -0.11, "DD-PBE0": -0.46, "HISS": -0.56, "HSE06, relaxed": -0.12}, {"member": "cell 6, site 151 (In2WZn)", "r²SCAN": 0.44, "HSE06": 0.33, "DD-PBE0": -0.01, "HISS": 0.08, "HSE06, relaxed": 0.29}, {"member": "cell 6, site 67 (In2Zn)", "r²SCAN": 0.01, "HSE06": -0.15, "DD-PBE0": -0.49, "HISS": -0.45, "HSE06, relaxed": -0.19}], "agreement": {"margin": 0.05, "all methods": {"on_each_member's_sign": {"agree": 3, "disagree": 6, "too_close_to_tell": 3}, "on_each_pair's_order": {"agree": 43, "disagree": 3, "too_close_to_tell": 20}}, "HSE06 against r²SCAN": {"on_each_member's_sign": {"agree": 10, "disagree": 1, "too_close_to_tell": 1}, "on_each_pair's_order": {"agree": 45, "disagree": 0, "too_close_to_tell": 21}, "mean_difference": -0.177, "mean_absolute_difference_as_percent_of_the_mean_size": 44.2, "mean_absolute_difference_in_changes_between_members_as_percent_of_their_mean_size": 36.7}, "DD-PBE0 against r²SCAN": {"on_each_member's_sign": {"agree": 3, "disagree": 6, "too_close_to_tell": 3}, "on_each_pair's_order": {"agree": 45, "disagree": 0, "too_close_to_tell": 21}, "mean_difference": -0.518, "mean_absolute_difference_as_percent_of_the_mean_size": 129.0, "mean_absolute_difference_in_changes_between_members_as_percent_of_their_mean_size": 38.2}, "HISS against r²SCAN": {"on_each_member's_sign": {"agree": 4, "disagree": 4, "too_close_to_tell": 4}, "on_each_pair's_order": {"agree": 43, "disagree": 3, "too_close_to_tell": 20}, "mean_difference": -0.478, "mean_absolute_difference_as_percent_of_the_mean_size": 119.1, "mean_absolute_difference_in_changes_between_members_as_percent_of_their_mean_size": 64.0}, "HSE06, relaxed against r²SCAN": {"on_each_member's_sign": {"agree": 10, "disagree": 1, "too_close_to_tell": 1}, "on_each_pair's_order": {"agree": 47, "disagree": 0, "too_close_to_tell": 19}, "mean_difference": -0.208, "mean_absolute_difference_as_percent_of_the_mean_size": 51.9, "mean_absolute_difference_in_changes_between_members_as_percent_of_their_mean_size": 32.4}}}, {"quantity": "the formation energy at charge +1, in eV", "methods_and_checks": ["Plane-wave PAW DFT, in periodic amorphous cells of 52 to 72 metal atoms that a learned potential quenched and r²SCAN relaxed. r²SCAN found the structures, and the hybrids are single points there. DD-PBE0 has 1/ε∞ of exact exchange, and HISS is a double range-separated hybrid. \"HSE06, relaxed\" is no single point, but has each structure converged again in HSE06. At each charge DFT relaxed starting structures about the site, and for a full shell that stayed there a learned potential proposed more. The lowest form at the site was taken, which needn't be the lowest in the cell. Where hops were searched, it then settled, step by step, into any lower minimum that it reaches with its electrons kept, either over less than 0.2 eV or, if that minimum is no hop away, by a way no higher than its lowest hop. Values are for the settled form unless they say otherwise. No search was made for single electrons on one or two W ions, which r²SCAN may not hold. Only forms with the H on metal were searched, and a hydroxyl beside trapped electrons may lie lower, as one did by 1.1 eV in r²SCAN in a cell of amorphous SnO₂. Further electrons count as the defect's if a metal within 4.2 Å of the H has a good share of them, so their trap may be a new bond beside it. Some starts at −1 moved metals, an O or the H by 1 to 3 Å to make room for one, and how fast such a form arises is unknown. The learned potential followed up only the first round of those starts, and only where that gave a new or lower form. A formation energy has the Fermi level at the conduction edge, counts O from ½O₂ and H from ½H₂ at rest, and has Kumagai and Oba's correction for a charge's images. A level (q/q′) is the Fermi level at which those charges tie. Levels are counted from the same method's conduction edge in the perfect cell, with its atoms at rest, so a negative one is in the gap and a positive one in the band. A site that has no such form, as one that traps nothing, has no value. A random sample of defects was repeated, across some tens of amorphous oxides of In or Sn with various other cations. From each method's conduction edge, 136 levels lay on average 0.53 eV higher in r²SCAN than in the RPA with G₀W₀'s edge, and 0.38 higher in HSE06 (20 and 14% of G₀W₀'s gap). DD-PBE0's and HISS's differed from the RPA's by 2 and 4% of it (root mean squares), though their gaps are 19 and 23% wider. None of those was a one-electron level, or that of a hydroxyl's own search. Shallow forms may ionise in a larger cell. Nothing that this method gives for defects in this film has been checked against measurements. Against six measured amorphous oxides with Sn or Mg, HSE06's gaps were on average 31% too narrow, and HISS's and DD-PBE0's 12 and 15% off (root mean squares). What follows is of the same method in oxides of In, Ga and Zn alone. We found no measured thermodynamic level or formation energy of this defect in an amorphous film, so those and their trends with composition are unchecked. In crystalline ZnO, r²SCAN makes H on an O site a shallow donor, as is observed. Five of hydrogen's harmonic wavenumbers in crystalline ZnO and In₂O₃ were 5.3% from measured ones in r²SCAN (root mean square, with the stretches' anharmonicity taken out), which just misses our bar of 5%. This defect's two were 8% low and 5% high. HSE06's gap of amorphous InGaZnO₄ is 21% under measured ones, and DD-PBE0's and HISS's are 8 to 9% over."], "members": [{"member": "cell 1, site 108 (In2Zn2)", "r²SCAN": 2.98, "HSE06": 3.03, "DD-PBE0": 3.38, "HISS": 3.62, "HSE06, relaxed": 3.06}, {"member": "cell 1, site 86 (In3)", "r²SCAN": 3.49, "HSE06": 3.52, "DD-PBE0": 3.88, "HISS": 4.16, "HSE06, relaxed": 3.53}, {"member": "cell 2, site 113 (In3Zn)", "r²SCAN": 3.13, "HSE06": 3.15, "DD-PBE0": 3.5, "HISS": 3.66, "HSE06, relaxed": 3.25}, {"member": "cell 2, site 154 (In3)", "r²SCAN": 2.79, "HSE06": 2.91, "HISS": 3.58, "HSE06, relaxed": 3.0}, {"member": "cell 3, site 70 (In2W)", "note": "Its own metals are InW.", "r²SCAN": 3.36, "DD-PBE0": 3.72, "HISS": 3.95, "HSE06, relaxed": 3.4}, {"member": "cell 3, site 93 (In2Zn)", "r²SCAN": 3.34, "HSE06": 3.36, "HISS": 3.91, "HSE06, relaxed": 3.38}, {"member": "cell 4, site 132 (In3Zn)", "r²SCAN": 3.68, "HSE06": 3.72, "DD-PBE0": 4.08, "HISS": 4.32, "HSE06, relaxed": 3.73}, {"member": "cell 4, site 76 (In2Zn2)", "r²SCAN": 3.14, "HSE06": 3.19, "DD-PBE0": 3.55, "HISS": 3.79, "HSE06, relaxed": 3.21}, {"member": "cell 5, site 111 (In2W)", "r²SCAN": 3.62, "HSE06": 3.59, "DD-PBE0": 3.93, "HISS": 4.22, "HSE06, relaxed": 3.58}, {"member": "cell 5, site 118 (InZn3)", "r²SCAN": 3.89, "HSE06": 3.83, "DD-PBE0": 4.17, "HISS": 4.29, "HSE06, relaxed": 3.83}, {"member": "cell 6, site 151 (In2WZn)", "r²SCAN": 3.34, "HSE06": 3.34, "DD-PBE0": 3.69, "HISS": 4.02, "HSE06, relaxed": 3.36}, {"member": "cell 6, site 67 (In2Zn)", "r²SCAN": 3.36, "HSE06": 3.42, "DD-PBE0": 3.77, "HISS": 4.06, "HSE06, relaxed": 3.39}]}, {"quantity": "the formation energy at charge −1, in eV", "methods_and_checks": ["Plane-wave PAW DFT, in periodic amorphous cells of 52 to 72 metal atoms that a learned potential quenched and r²SCAN relaxed. r²SCAN found the structures, and the hybrids are single points there. DD-PBE0 has 1/ε∞ of exact exchange, and HISS is a double range-separated hybrid. \"HSE06, relaxed\" is no single point, but has each structure converged again in HSE06. At each charge DFT relaxed starting structures about the site, and for a full shell that stayed there a learned potential proposed more. The lowest form at the site was taken, which needn't be the lowest in the cell. Where hops were searched, it then settled, step by step, into any lower minimum that it reaches with its electrons kept, either over less than 0.2 eV or, if that minimum is no hop away, by a way no higher than its lowest hop. Values are for the settled form unless they say otherwise. No search was made for single electrons on one or two W ions, which r²SCAN may not hold. Only forms with the H on metal were searched, and a hydroxyl beside trapped electrons may lie lower, as one did by 1.1 eV in r²SCAN in a cell of amorphous SnO₂. Further electrons count as the defect's if a metal within 4.2 Å of the H has a good share of them, so their trap may be a new bond beside it. Some starts at −1 moved metals, an O or the H by 1 to 3 Å to make room for one, and how fast such a form arises is unknown. The learned potential followed up only the first round of those starts, and only where that gave a new or lower form. A formation energy has the Fermi level at the conduction edge, counts O from ½O₂ and H from ½H₂ at rest, and has Kumagai and Oba's correction for a charge's images. A level (q/q′) is the Fermi level at which those charges tie. Levels are counted from the same method's conduction edge in the perfect cell, with its atoms at rest, so a negative one is in the gap and a positive one in the band. A site that has no such form, as one that traps nothing, has no value. A random sample of defects was repeated, across some tens of amorphous oxides of In or Sn with various other cations. From each method's conduction edge, 136 levels lay on average 0.53 eV higher in r²SCAN than in the RPA with G₀W₀'s edge, and 0.38 higher in HSE06 (20 and 14% of G₀W₀'s gap). DD-PBE0's and HISS's differed from the RPA's by 2 and 4% of it (root mean squares), though their gaps are 19 and 23% wider. None of those was a one-electron level, or that of a hydroxyl's own search. Shallow forms may ionise in a larger cell. Nothing that this method gives for defects in this film has been checked against measurements. Against six measured amorphous oxides with Sn or Mg, HSE06's gaps were on average 31% too narrow, and HISS's and DD-PBE0's 12 and 15% off (root mean squares). What follows is of the same method in oxides of In, Ga and Zn alone. We found no measured thermodynamic level or formation energy of this defect in an amorphous film, so those and their trends with composition are unchecked. In crystalline ZnO, r²SCAN makes H on an O site a shallow donor, as is observed. Five of hydrogen's harmonic wavenumbers in crystalline ZnO and In₂O₃ were 5.3% from measured ones in r²SCAN (root mean square, with the stretches' anharmonicity taken out), which just misses our bar of 5%. This defect's two were 8% low and 5% high. HSE06's gap of amorphous InGaZnO₄ is 21% under measured ones, and DD-PBE0's and HISS's are 8 to 9% over."], "members": [{"member": "cell 1, site 108 (In2Zn2)", "r²SCAN": 3.64, "HSE06": 3.34, "DD-PBE0": 3.0, "HISS": 3.28, "HSE06, relaxed": 3.29}, {"member": "cell 1, site 86 (In3)", "r²SCAN": 3.6, "HSE06": 3.17, "DD-PBE0": 2.85, "HISS": 3.2, "HSE06, relaxed": 3.14}, {"member": "cell 2, site 113 (In3Zn)", "r²SCAN": 4.1, "HSE06": 3.7, "DD-PBE0": 3.38, "HSE06, relaxed": 3.72}, {"member": "cell 2, site 154 (In3)", "r²SCAN": 3.6, "HSE06": 3.28, "DD-PBE0": 2.95, "HISS": 3.33, "HSE06, relaxed": 3.31}, {"member": "cell 3, site 70 (In2W)", "r²SCAN": 4.4, "HSE06": 3.97, "DD-PBE0": 3.65, "HISS": 3.97, "HSE06, relaxed": 3.95}, {"member": "cell 3, site 93 (In2Zn)", "r²SCAN": 3.78, "HSE06": 3.48, "DD-PBE0": 3.16, "HISS": 3.66, "HSE06, relaxed": 3.41}, {"member": "cell 4, site 132 (In3Zn)", "r²SCAN": 4.26, "HSE06": 3.89, "DD-PBE0": 3.57, "HISS": 4.02, "HSE06, relaxed": 3.84}, {"member": "cell 4, site 76 (In2Zn2)", "r²SCAN": 3.68, "HSE06": 3.28, "DD-PBE0": 2.95, "HISS": 3.35}, {"member": "cell 5, site 111 (In2W)", "r²SCAN": 4.02, "HSE06": 3.58, "DD-PBE0": 3.25, "HISS": 3.59, "HSE06, relaxed": 3.55}, {"member": "cell 5, site 118 (InZn3)", "r²SCAN": 3.92, "HSE06": 3.41, "DD-PBE0": 3.07, "HSE06, relaxed": 3.39}, {"member": "cell 6, site 151 (In2WZn)"}, {"member": "cell 6, site 67 (In2Zn)", "r²SCAN": 3.2, "HSE06": 2.85, "DD-PBE0": 2.52, "HISS": 3.0, "HSE06, relaxed": 2.81}]}, {"quantity": "the energy of filling the same site's vacancy from H₂, from charge 0 to +1, for each H and with electrons at the conduction edge, in eV", "methods_and_checks": ["Plane-wave PAW DFT, in periodic amorphous cells of 52 to 72 metal atoms that a learned potential quenched and r²SCAN relaxed. r²SCAN found the structures, and the hybrids are single points there. DD-PBE0 has 1/ε∞ of exact exchange, and HISS is a double range-separated hybrid. \"HSE06, relaxed\" is no single point, but has each structure converged again in HSE06. At each charge DFT relaxed starting structures about the site, and for a full shell that stayed there a learned potential proposed more. The lowest form at the site was taken, which needn't be the lowest in the cell. Where hops were searched, it then settled, step by step, into any lower minimum that it reaches with its electrons kept, either over less than 0.2 eV or, if that minimum is no hop away, by a way no higher than its lowest hop. Values are for the settled form unless they say otherwise. No search was made for single electrons on one or two W ions, which r²SCAN may not hold. Only forms with the H on metal were searched, and a hydroxyl beside trapped electrons may lie lower, as one did by 1.1 eV in r²SCAN in a cell of amorphous SnO₂. Further electrons count as the defect's if a metal within 4.2 Å of the H has a good share of them, so their trap may be a new bond beside it. Some starts at −1 moved metals, an O or the H by 1 to 3 Å to make room for one, and how fast such a form arises is unknown. The learned potential followed up only the first round of those starts, and only where that gave a new or lower form. A formation energy has the Fermi level at the conduction edge, counts O from ½O₂ and H from ½H₂ at rest, and has Kumagai and Oba's correction for a charge's images. A level (q/q′) is the Fermi level at which those charges tie. Levels are counted from the same method's conduction edge in the perfect cell, with its atoms at rest, so a negative one is in the gap and a positive one in the band. A site that has no such form, as one that traps nothing, has no value. A random sample of defects was repeated, across some tens of amorphous oxides of In or Sn with various other cations. From each method's conduction edge, 136 levels lay on average 0.53 eV higher in r²SCAN than in the RPA with G₀W₀'s edge, and 0.38 higher in HSE06 (20 and 14% of G₀W₀'s gap). DD-PBE0's and HISS's differed from the RPA's by 2 and 4% of it (root mean squares), though their gaps are 19 and 23% wider. None of those was a one-electron level, or that of a hydroxyl's own search. Shallow forms may ionise in a larger cell. Nothing that this method gives for defects in this film has been checked against measurements. Against six measured amorphous oxides with Sn or Mg, HSE06's gaps were on average 31% too narrow, and HISS's and DD-PBE0's 12 and 15% off (root mean squares). What follows is of the same method in oxides of In, Ga and Zn alone. We found no measured thermodynamic level or formation energy of this defect in an amorphous film, so those and their trends with composition are unchecked. In crystalline ZnO, r²SCAN makes H on an O site a shallow donor, as is observed. Five of hydrogen's harmonic wavenumbers in crystalline ZnO and In₂O₃ were 5.3% from measured ones in r²SCAN (root mean square, with the stretches' anharmonicity taken out), which just misses our bar of 5%. This defect's two were 8% low and 5% high. HSE06's gap of amorphous InGaZnO₄ is 21% under measured ones, and DD-PBE0's and HISS's are 8 to 9% over."], "members": [{"member": "cell 1, site 108 (In2Zn2)", "r²SCAN": -0.48, "HSE06": -0.16, "DD-PBE0": 0.17, "HISS": 0.14, "HSE06, relaxed": -0.13}, {"member": "cell 1, site 86 (In3)", "r²SCAN": 0.43, "HSE06": 0.76, "DD-PBE0": 1.09, "HISS": 1.02, "HSE06, relaxed": 0.76}, {"member": "cell 3, site 70 (In2W)", "r²SCAN": -0.05, "HSE06": 0.27, "DD-PBE0": 0.59, "HISS": 0.57, "HSE06, relaxed": 0.29}, {"member": "cell 3, site 93 (In2Zn)", "r²SCAN": 0.24, "HSE06": 0.52, "DD-PBE0": 0.86, "HISS": 0.76, "HSE06, relaxed": 0.56}, {"member": "cell 4, site 76 (In2Zn2)", "r²SCAN": -0.33, "HSE06": -0.09, "DD-PBE0": 0.24, "HISS": 0.13, "HSE06, relaxed": -0.08}, {"member": "cell 5, site 111 (In2W)", "r²SCAN": 0.04, "HSE06": 0.34, "DD-PBE0": 0.67, "HISS": 0.58, "HSE06, relaxed": 0.33}, {"member": "cell 5, site 118 (InZn3)", "r²SCAN": -0.07, "HSE06": 0.19, "DD-PBE0": 0.51, "HISS": 0.4, "HSE06, relaxed": 0.24}, {"member": "cell 6, site 151 (In2WZn)", "r²SCAN": 0.33, "HSE06": 0.69, "DD-PBE0": 1.04, "HISS": 1.16}, {"member": "cell 6, site 67 (In2Zn)", "r²SCAN": -0.1, "HSE06": 0.24, "DD-PBE0": 0.57, "HISS": 0.42, "HSE06, relaxed": 0.24}], "agreement": {"margin": 0.05, "all methods": {"on_each_member's_sign": {"agree": 3, "disagree": 4, "too_close_to_tell": 2}, "on_each_pair's_order": {"agree": 30, "disagree": 1, "too_close_to_tell": 5}}, "HSE06 against r²SCAN": {"on_each_member's_sign": {"agree": 5, "disagree": 2, "too_close_to_tell": 2}, "on_each_pair's_order": {"agree": 33, "disagree": 0, "too_close_to_tell": 3}, "mean_difference": 0.306, "mean_absolute_difference_as_percent_of_the_mean_size": 132.9, "mean_absolute_difference_in_changes_between_members_as_percent_of_their_mean_size": 13.1}, "DD-PBE0 against r²SCAN": {"on_each_member's_sign": {"agree": 3, "disagree": 4, "too_close_to_tell": 2}, "on_each_pair's_order": {"agree": 32, "disagree": 0, "too_close_to_tell": 4}, "mean_difference": 0.637, "mean_absolute_difference_as_percent_of_the_mean_size": 276.8, "mean_absolute_difference_in_changes_between_members_as_percent_of_their_mean_size": 14.5}, "HISS against r²SCAN": {"on_each_member's_sign": {"agree": 3, "disagree": 4, "too_close_to_tell": 2}, "on_each_pair's_order": {"agree": 30, "disagree": 1, "too_close_to_tell": 5}, "mean_difference": 0.574, "mean_absolute_difference_as_percent_of_the_mean_size": 249.8, "mean_absolute_difference_in_changes_between_members_as_percent_of_their_mean_size": 34.3}, "HSE06, relaxed against r²SCAN": {"on_each_member's_sign": {"agree": 4, "disagree": 2, "too_close_to_tell": 2}, "on_each_pair's_order": {"agree": 23, "disagree": 0, "too_close_to_tell": 5}, "mean_difference": 0.316, "mean_absolute_difference_as_percent_of_the_mean_size": 145.4, "mean_absolute_difference_in_changes_between_members_as_percent_of_their_mean_size": 10.9}}}, {"quantity": "the energy of filling the same site's vacancy from H₂, from charge +2 to +1, for each H and with electrons at the conduction edge, in eV", "methods_and_checks": ["Plane-wave PAW DFT, in periodic amorphous cells of 52 to 72 metal atoms that a learned potential quenched and r²SCAN relaxed. r²SCAN found the structures, and the hybrids are single points there. DD-PBE0 has 1/ε∞ of exact exchange, and HISS is a double range-separated hybrid. \"HSE06, relaxed\" is no single point, but has each structure converged again in HSE06. At each charge DFT relaxed starting structures about the site, and for a full shell that stayed there a learned potential proposed more. The lowest form at the site was taken, which needn't be the lowest in the cell. Where hops were searched, it then settled, step by step, into any lower minimum that it reaches with its electrons kept, either over less than 0.2 eV or, if that minimum is no hop away, by a way no higher than its lowest hop. Values are for the settled form unless they say otherwise. No search was made for single electrons on one or two W ions, which r²SCAN may not hold. Only forms with the H on metal were searched, and a hydroxyl beside trapped electrons may lie lower, as one did by 1.1 eV in r²SCAN in a cell of amorphous SnO₂. Further electrons count as the defect's if a metal within 4.2 Å of the H has a good share of them, so their trap may be a new bond beside it. Some starts at −1 moved metals, an O or the H by 1 to 3 Å to make room for one, and how fast such a form arises is unknown. The learned potential followed up only the first round of those starts, and only where that gave a new or lower form. A formation energy has the Fermi level at the conduction edge, counts O from ½O₂ and H from ½H₂ at rest, and has Kumagai and Oba's correction for a charge's images. A level (q/q′) is the Fermi level at which those charges tie. Levels are counted from the same method's conduction edge in the perfect cell, with its atoms at rest, so a negative one is in the gap and a positive one in the band. A site that has no such form, as one that traps nothing, has no value. A random sample of defects was repeated, across some tens of amorphous oxides of In or Sn with various other cations. From each method's conduction edge, 136 levels lay on average 0.53 eV higher in r²SCAN than in the RPA with G₀W₀'s edge, and 0.38 higher in HSE06 (20 and 14% of G₀W₀'s gap). DD-PBE0's and HISS's differed from the RPA's by 2 and 4% of it (root mean squares), though their gaps are 19 and 23% wider. None of those was a one-electron level, or that of a hydroxyl's own search. Shallow forms may ionise in a larger cell. Nothing that this method gives for defects in this film has been checked against measurements. Against six measured amorphous oxides with Sn or Mg, HSE06's gaps were on average 31% too narrow, and HISS's and DD-PBE0's 12 and 15% off (root mean squares). What follows is of the same method in oxides of In, Ga and Zn alone. We found no measured thermodynamic level or formation energy of this defect in an amorphous film, so those and their trends with composition are unchecked. In crystalline ZnO, r²SCAN makes H on an O site a shallow donor, as is observed. Five of hydrogen's harmonic wavenumbers in crystalline ZnO and In₂O₃ were 5.3% from measured ones in r²SCAN (root mean square, with the stretches' anharmonicity taken out), which just misses our bar of 5%. This defect's two were 8% low and 5% high. HSE06's gap of amorphous InGaZnO₄ is 21% under measured ones, and DD-PBE0's and HISS's are 8 to 9% over."], "members": [{"member": "cell 1, site 108 (In2Zn2)", "r²SCAN": -0.22, "HSE06": -0.32, "DD-PBE0": -0.67, "HISS": -0.58, "HSE06, relaxed": -0.34}, {"member": "cell 1, site 86 (In3)", "r²SCAN": -1.29, "HSE06": -1.47, "DD-PBE0": -1.82, "HISS": -1.91, "HSE06, relaxed": -1.48}, {"member": "cell 3, site 93 (In2Zn)", "r²SCAN": -0.19, "HSE06": -0.48, "DD-PBE0": -0.84, "HISS": -1.06, "HSE06, relaxed": -0.53}, {"member": "cell 4, site 76 (In2Zn2)", "r²SCAN": -0.13, "HSE06": -0.37, "DD-PBE0": -0.72, "HSE06, relaxed": -0.38}, {"member": "cell 5, site 111 (In2W)", "r²SCAN": -0.27, "HSE06": -0.5, "DD-PBE0": -0.85, "HISS": -0.81, "HSE06, relaxed": -0.55}, {"member": "cell 5, site 118 (InZn3)", "r²SCAN": -1.37, "HSE06": -1.7, "DD-PBE0": -2.06, "HISS": -2.28, "HSE06, relaxed": -1.69}, {"member": "cell 6, site 67 (In2Zn)", "r²SCAN": -0.53, "HSE06": -0.68, "DD-PBE0": -1.04, "HSE06, relaxed": -0.77}]}, {"quantity": "the barrier of the lowest hop found at charge +1 (H moves among the metals), in eV", "methods_and_checks": ["Plane-wave PAW DFT, in periodic amorphous cells of 52 to 72 metal atoms that a learned potential quenched and r²SCAN relaxed. r²SCAN found the structures, and the hybrids are single points there. DD-PBE0 has 1/ε∞ of exact exchange, and HISS is a double range-separated hybrid. \"HSE06, relaxed\" is no single point, but has each structure converged again in HSE06. At each charge DFT relaxed starting structures about the site, and for a full shell that stayed there a learned potential proposed more. The lowest form at the site was taken, which needn't be the lowest in the cell. Where hops were searched, it then settled, step by step, into any lower minimum that it reaches with its electrons kept, either over less than 0.2 eV or, if that minimum is no hop away, by a way no higher than its lowest hop. Values are for the settled form unless they say otherwise. No search was made for single electrons on one or two W ions, which r²SCAN may not hold. Only forms with the H on metal were searched, and a hydroxyl beside trapped electrons may lie lower, as one did by 1.1 eV in r²SCAN in a cell of amorphous SnO₂. Further electrons count as the defect's if a metal within 4.2 Å of the H has a good share of them, so their trap may be a new bond beside it. Some starts at −1 moved metals, an O or the H by 1 to 3 Å to make room for one, and how fast such a form arises is unknown. The learned potential followed up only the first round of those starts, and only where that gave a new or lower form. A hop moves an O or H by over 1.5 Å to another site, or changes what an H is bonded to. It keeps any trapped electrons at every minimum and saddle on its way, and in r²SCAN has a barrier back of at least 0.15 eV. Its barrier is r²SCAN's highest saddle over the start, with no zero-point energy or correction for images. Where it has several, those within 0.1 eV of that one were tested too, and some lower ones, as where its prefactor is large. Its rate adds the waiting time over any of them that lengthens the wait by a quarter or more in some method. An untested one may still be the slowest. A rate is along that one way, and counts no time in any minimum but the start. A hop's end may fall further. A single hop may be undone, so these aren't the activation energies of diffusion. A hop is a site's lowest of its sort in r²SCAN, even where the defect would sooner ionise. A site has no value where none of that sort was converged, and may have none where its search suggests a lower one, so those that have one needn't be typical. Nor has it one in a method in which the hop is shallow, with a filled level at its start or a counted saddle over the conduction edge or within 0.3 eV of it. A random sample of defects was repeated, across some tens of amorphous oxides of In or Sn with various other cations. Against the RPA at the same structures, 227 barriers differed by 14% of their mean in r²SCAN, 8% in HSE06, 7% in DD-PBE0 and 18% in HISS (root mean squares). On average r²SCAN's were 7% lower, and HISS's 7% higher. The following tests are of the same methods in amorphous In–Ga–Zn oxides, and not in this film. Converged again in cells eight times as large, in r²SCAN at the lower cutoff, 61 barriers moved by 0.10 eV (root mean square; 12% of their mean), and most where the defect rearranges the film widely. Nine more had saddles whose filled level lay over r²SCAN's conduction edge or within 0.3 eV of it, and at least four of those ionised. Even with their electrons kept at the defect, the nine fell by 25% on average (17% in HSE06 at those structures), and two by over 75%. Nothing that this method gives for defects in this film has been checked against measurements. Against six measured amorphous oxides with Sn or Mg, HSE06's gaps were on average 31% too narrow, and HISS's and DD-PBE0's 12 and 15% off (root mean squares). What follows is of the same method in oxides of In, Ga and Zn alone. We found no measured barrier or rate that is known to be this defect's, so these values are unchecked. Models of films' anneals and transistors' drift that were built on like calculations have missed their tests against measurements."], "members": [{"member": "cell 1, site 108 (In2Zn2)", "HSE06": 1.24, "DD-PBE0": 1.24, "HISS": 1.24, "HSE06, relaxed": 1.21}, {"member": "cell 2, site 113 (In3Zn)", "r²SCAN": 1.56, "HSE06": 1.5, "DD-PBE0": 1.5, "HISS": 1.43, "HSE06, relaxed": 1.49}, {"member": "cell 2, site 154 (In3)", "r²SCAN": 1.32, "HSE06": 1.38, "DD-PBE0": 1.39, "HISS": 1.52, "HSE06, relaxed": 1.37}, {"member": "cell 3, site 70 (In2W)", "note": "Its own metals are InW.", "r²SCAN": 0.92, "HSE06": 0.97, "DD-PBE0": 0.97, "HISS": 1.03, "HSE06, relaxed": 0.98}, {"member": "cell 3, site 93 (In2Zn)", "r²SCAN": 2.06, "HSE06": 2.11, "DD-PBE0": 2.11, "HISS": 2.27, "HSE06, relaxed": 2.08}, {"member": "cell 4, site 132 (In3Zn)", "HSE06": 0.8, "DD-PBE0": 0.8}, {"member": "cell 4, site 76 (In2Zn2)", "r²SCAN": 0.94, "HSE06": 1.01, "DD-PBE0": 1.02, "HISS": 1.04, "HSE06, relaxed": 1.04}, {"member": "cell 5, site 111 (In2W)", "r²SCAN": 1.5, "HSE06": 1.54, "DD-PBE0": 1.55, "HISS": 1.58, "HSE06, relaxed": 1.58}, {"member": "cell 5, site 118 (InZn3)", "r²SCAN": 1.04, "HSE06": 1.05, "DD-PBE0": 1.05, "HISS": 1.04, "HSE06, relaxed": 1.05}, {"member": "cell 6, site 151 (In2WZn)", "HSE06": 0.72, "DD-PBE0": 0.72, "HISS": 0.6, "HSE06, relaxed": 0.7}, {"member": "cell 6, site 67 (In2Zn)", "r²SCAN": 1.35, "HSE06": 1.27, "DD-PBE0": 1.28, "HISS": 1.4, "HSE06, relaxed": 1.32}]}, {"quantity": "the barrier of the lowest hop found at charge +1 (from H on metal to a hydroxyl), in eV", "methods_and_checks": ["Plane-wave PAW DFT, in periodic amorphous cells of 52 to 72 metal atoms that a learned potential quenched and r²SCAN relaxed. r²SCAN found the structures, and the hybrids are single points there. DD-PBE0 has 1/ε∞ of exact exchange, and HISS is a double range-separated hybrid. \"HSE06, relaxed\" is no single point, but has each structure converged again in HSE06. At each charge DFT relaxed starting structures about the site, and for a full shell that stayed there a learned potential proposed more. The lowest form at the site was taken, which needn't be the lowest in the cell. Where hops were searched, it then settled, step by step, into any lower minimum that it reaches with its electrons kept, either over less than 0.2 eV or, if that minimum is no hop away, by a way no higher than its lowest hop. Values are for the settled form unless they say otherwise. No search was made for single electrons on one or two W ions, which r²SCAN may not hold. Only forms with the H on metal were searched, and a hydroxyl beside trapped electrons may lie lower, as one did by 1.1 eV in r²SCAN in a cell of amorphous SnO₂. Further electrons count as the defect's if a metal within 4.2 Å of the H has a good share of them, so their trap may be a new bond beside it. Some starts at −1 moved metals, an O or the H by 1 to 3 Å to make room for one, and how fast such a form arises is unknown. The learned potential followed up only the first round of those starts, and only where that gave a new or lower form. A hop moves an O or H by over 1.5 Å to another site, or changes what an H is bonded to. It keeps any trapped electrons at every minimum and saddle on its way, and in r²SCAN has a barrier back of at least 0.15 eV. Its barrier is r²SCAN's highest saddle over the start, with no zero-point energy or correction for images. Where it has several, those within 0.1 eV of that one were tested too, and some lower ones, as where its prefactor is large. Its rate adds the waiting time over any of them that lengthens the wait by a quarter or more in some method. An untested one may still be the slowest. A rate is along that one way, and counts no time in any minimum but the start. A hop's end may fall further. A single hop may be undone, so these aren't the activation energies of diffusion. A hop is a site's lowest of its sort in r²SCAN, even where the defect would sooner ionise. A site has no value where none of that sort was converged, and may have none where its search suggests a lower one, so those that have one needn't be typical. Nor has it one in a method in which the hop is shallow, with a filled level at its start or a counted saddle over the conduction edge or within 0.3 eV of it. A random sample of defects was repeated, across some tens of amorphous oxides of In or Sn with various other cations. Against the RPA at the same structures, 227 barriers differed by 14% of their mean in r²SCAN, 8% in HSE06, 7% in DD-PBE0 and 18% in HISS (root mean squares). On average r²SCAN's were 7% lower, and HISS's 7% higher. The following tests are of the same methods in amorphous In–Ga–Zn oxides, and not in this film. Converged again in cells eight times as large, in r²SCAN at the lower cutoff, 61 barriers moved by 0.10 eV (root mean square; 12% of their mean), and most where the defect rearranges the film widely. Nine more had saddles whose filled level lay over r²SCAN's conduction edge or within 0.3 eV of it, and at least four of those ionised. Even with their electrons kept at the defect, the nine fell by 25% on average (17% in HSE06 at those structures), and two by over 75%. Nothing that this method gives for defects in this film has been checked against measurements. Against six measured amorphous oxides with Sn or Mg, HSE06's gaps were on average 31% too narrow, and HISS's and DD-PBE0's 12 and 15% off (root mean squares). What follows is of the same method in oxides of In, Ga and Zn alone. We found no measured barrier or rate that is known to be this defect's, so these values are unchecked. Models of films' anneals and transistors' drift that were built on like calculations have missed their tests against measurements."], "members": [{"member": "cell 1, site 108 (In2Zn2)", "r²SCAN": 1.31, "HSE06": 1.37, "DD-PBE0": 1.38, "HISS": 1.57, "HSE06, relaxed": 1.35}, {"member": "cell 1, site 86 (In3)", "r²SCAN": 1.23, "HSE06": 1.25, "DD-PBE0": 1.27, "HISS": 1.48, "HSE06, relaxed": 1.26}, {"member": "cell 2, site 113 (In3Zn)", "r²SCAN": 0.87, "HSE06": 0.97, "DD-PBE0": 0.99, "HISS": 1.28, "HSE06, relaxed": 0.97}, {"member": "cell 2, site 154 (In3)", "r²SCAN": 1.08, "HSE06": 1.13, "DD-PBE0": 1.15, "HISS": 1.35, "HSE06, relaxed": 1.12}, {"member": "cell 3, site 70 (In2W)", "note": "Its own metals are InW.", "r²SCAN": 0.9, "HSE06": 0.97, "DD-PBE0": 0.98, "HISS": 1.23}, {"member": "cell 3, site 93 (In2Zn)", "r²SCAN": 0.76, "HSE06": 0.75, "DD-PBE0": 0.76, "HISS": 0.87, "HSE06, relaxed": 0.76}, {"member": "cell 4, site 132 (In3Zn)"}, {"member": "cell 4, site 76 (In2Zn2)", "r²SCAN": 1.03, "HSE06": 1.12, "DD-PBE0": 1.13, "HISS": 1.27, "HSE06, relaxed": 1.09}, {"member": "cell 5, site 111 (In2W)", "r²SCAN": 0.73, "HSE06": 0.67, "DD-PBE0": 0.68, "HISS": 0.67, "HSE06, relaxed": 0.72}, {"member": "cell 5, site 118 (InZn3)", "r²SCAN": 1.29, "DD-PBE0": 1.42, "HISS": 1.69}, {"member": "cell 6, site 151 (In2WZn)", "r²SCAN": 1.0, "HSE06": 1.04, "DD-PBE0": 1.05, "HISS": 1.12, "HSE06, relaxed": 1.05}, {"member": "cell 6, site 67 (In2Zn)", "r²SCAN": 0.99, "HSE06": 1.09, "HISS": 1.37, "HSE06, relaxed": 1.14}]}]}